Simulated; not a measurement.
{"title": "Cl* + H* → HCl(g), at the two atoms of one dimer (Si–Cl and Si–H) on Si(001)-2×1, with one Ga atom in the nearest like top site that isn't bonded to the site", "sort": "recombinative desorption", "process": "epitaxy on Si from the vapour, or its doping, pretreatment or contamination", "equation": "Cl* + H* → HCl(g)", "surface": "Si(001)-2×1, with one Ga atom in the nearest like top site that isn't bonded to the site: rows of dimers, eight to a cell. It is clean but for the reacting site. The site is the two atoms of one dimer (Si and Si), of which the first bears Cl and the second H. In the equation, * marks a group on the surface.", "series": [{"series": "recombinative desorption, as a guest atom changes (reaction: Cl* + H* → HCl(g); crystal: Si; face: (001)-2×1; cover of the other sites: none; at the two atoms of one dimer (Si–Cl and Si–H))", "what_changes": "a guest atom", "here": "with one Ga atom in the nearest like top site that isn't bonded to the site"}, {"series": "recombinative desorption, as the reaction changes (crystal: Si; face: (001)-2×1; cover of the other sites: none; site: the two atoms of one dimer; a guest atom: with one Ga atom in the nearest like top site that isn't bonded to the site)", "what_changes": "the reaction", "here": "Cl* + H* → HCl(g), at the two atoms of one dimer (Si–Cl and Si–H)"}, {"series": "recombinative desorption, as the cover of the other sites changes (reaction: Cl* + H* → HCl(g); crystal: Si; face: (001)-2×1; a guest atom: with one Ga atom in the nearest like top site that isn't bonded to the site; at the two atoms of one dimer (Si–Cl and Si–H))", "what_changes": "the cover of the other sites", "here": "none"}, {"series": "recombinative desorption, as the site changes (reaction: Cl* + H* → HCl(g); crystal: Si; face: (001)-2×1; cover of the other sites: none; a guest atom: with one Ga atom in the nearest like top site that isn't bonded to the site)", "what_changes": "the site", "here": "at the two atoms of one dimer (Si–Cl and Si–H)"}], "method": {"slab": "The slab has 7 atomic layers, and was built at the bulk's r²SCAN+rVV10 lattice constants. Its lowest two layers are held, as is the underside's ending of H. The top's reconstruction and cover were chosen, and weren't tested against others. For this record DFT relaxed all but the 64 held atoms of the slab's 146 (GaSi₁₁₁H₃₃Cl), in a periodic cell of 15.37 by 15.37 Å at 90° (2.36 nm²) that is 25 Å high.", "dft": "Plane-wave PAW DFT in our DFT code, with a cutoff of 510 eV (around which the plane waves fade out), the single k-point (0.25, 0.25), Gaussian smearing of 0.02 eV and a dipole correction. Each gas is one molecule in a box, at the same cutoff. Structures were converged on r²SCAN+rVV10's own forces, to 0.03 eV/Å unless a doubt says otherwise, by our optimiser, in which a learned potential only chooses the next point. Each energy is then a single point with a search for lower electronic states, magnetic ones included. The values in HSE06-D3(BJ), rev-vdW-DF2 and RPBE are such single points on r²SCAN+rVV10's structures, and not those methods' own minima or saddles. RPBE has no dispersion term, so can put a state that dispersion binds, as it does a large adsorbed molecule, far too high.", "search": "Paths were searched with the potential PET-MAD (PET-MAD-S 1.6, learned from r²SCAN without spin), with D3(BJ) added. From 3 choices of reacting atoms it relaxed 95 poses with the bonds half made, tried to climb from 3 of them to saddles, and drove the bonds from 10 other starts, and found 8 paths, repeats included. 2 of the lowest paths were then tried in DFT. The record gives one that runs downhill from the gas if there is one, and otherwise the lowest, preferring those without side reactions. A lower path, or another reaction altogether, may exist.", "zero_point_terms": "They are harmonic, from the vibrations of 8 atoms at and around the reacting bonds, with all the others held. Each is for r²SCAN+rVV10's own states, and needn't suit a method whose value is between others.", "warnings": "The optimiser's points go through the program's interface for dynamics, which can warn of a trajectory's energy whenever the search jumps to an unrelated structure. A real change of electronic state at a given structure shows against its single point, and is then listed as a doubt."}, "known_errors": ["This sort of step missed our check against measurements. Against 6 measured barriers to the desorption of H₂ from Si, Ge and diamond, and of HCl and HBr from Ge, with zero-point terms added and the lowest of our mechanisms for each, r²SCAN+rVV10 was off by 0.33 eV on average (15% of their mean size), and too high in 4. On the same structures the error was 0.34 eV (15%) in HSE06-D3(BJ), 0.43 eV (19%) in rev-vdW-DF2, 0.49 eV (21%) in RPBE. Of 8 differences over 0.3 eV between those cases, r²SCAN+rVV10 had the right sign in 8, and was off by 0.63 eV (39%) on average. Most of the references rest on desorption peaks with an assumed prefactor, and are uncertain by about 15%. The largest misses, on diamond, are each for one mechanism. ", "In 94 random steps of this kind, a second search with two to four times the tries found a path more than 0.1 eV lower, or one with no barrier, in 6, where barriers averaged 1.0 eV. Six slower ones hadn't ended, and neither search can find a mechanism that wasn't among its routes.", "On our structures, mostly of non-metals, VASP's single points repeated 133 of r²SCAN+rVV10's barriers to 0.008 eV on average (1% of their mean size), and 159 reaction energies to 0.012 eV (1%). A finer k-mesh moved such values by under 0.01 eV on average (under 1%), and by 0.17 eV at most.", "Energies are electronic ones, extrapolated to no smearing, with no zero-point, thermal or entropy terms and no spin–orbit coupling. They hold for this slab and coverage, and the slab's size wasn't varied for this case."], "doubts": ["Some of these results are doubtful; see the notes after them."], "reacting_bonds": {"site_and_mechanism": "the two groups join and leave", "bonds_to_form": ["Cl146–H145"], "bonds_to_break": ["Si12–H145"], "pairs_that_the_search_drew_together": ["Si11–H145"], "bonds_free_to_break_or_stay": ["Si11–Cl146"]}, "outcome": "No saddle was found. The atoms were dragged into the product's bonding, and fell out of it when they were let go. So as far as it was followed, the step needs only the rise to the products apart. The rest of the way to the gas wasn't calculated.", "values": [{"quantity": "rise with no saddle", "definition": "The energy of the products apart less that of the surface before the step. r²SCAN+rVV10 found no saddle on the way. The other methods didn't test for one.", "eV": {"r²SCAN+rVV10": 2.93, "HSE06-D3(BJ)": 2.88, "rev-vdW-DF2": 2.67, "RPBE": 2.34}, "agreement": "The slab's 3 methods with dispersion span 0.26 eV, or 9% of r²SCAN+rVV10's value.", "zero_point_term_to_add_eV": {"r²SCAN+rVV10": -0.08}}, {"quantity": "reaction energy", "definition": "The energy of the products apart less that of the surface before the step. It's negative where the step releases energy. The surface after is the lowest of 3 relaxed forms.", "eV": {"r²SCAN+rVV10": 2.93, "HSE06-D3(BJ)": 2.88, "rev-vdW-DF2": 2.67, "RPBE": 2.34}, "agreement": "The slab's 3 methods with dispersion agree on the sign, and span 0.26 eV, or 9% of r²SCAN+rVV10's value. RPBE, without dispersion, has the same sign as r²SCAN+rVV10.", "zero_point_term_to_add_eV": {"r²SCAN+rVV10": -0.08}}], "notes": ["HSE06-D3(BJ)'s values are less sure, since the program warned of the surface before the step and the surface after the step (dispersion reference change)."], "states": {"about": "All of these are r²SCAN+rVV10's, unless a key names another method. An atom's number is its place in the cell, and a bonded neighbour is any atom within about 1.3 times the sum of the covalent radii, which at a saddle can be a mere contact. Energies count from the surface before the step, with any arriving gas far away. Stiff vibrations are the harmonic ones above 1300 cm⁻¹, of the atoms around the reacting bonds alone. Bader's charges are left out where their basins were doubtful, and on a slab with covalent bonds between like atoms, where their signs can mislead. Löwdin's are on another scale, and are too positive by the electrons that their orbitals miss, as their mean shows. Atoms' moments are Hirshfeld's. A slab's gap and edges are those of the whole thin slab at its k-points, surface states and underside included, so they aren't the material's own. Those points omit Γ, so they can overstate even the slab's gap, and serve only to compare states. Where a molecule has no bound empty level, its LUMO is a state of its box. The dipole is the whole cell's, and is positive where its positive end is on top.", "in_order": [{"state": "the surface before the step", "is": "a minimum", "energy_eV": 0.0, "lengths_Å": {"Cl146–H145": 3.69, "Si12–H145": 1.49, "Si11–H145": 3.25, "Si11–Cl146": 2.08}, "stiff_vibrations_per_cm": [2171], "bonded_neighbours_Å": {"Si11": "Cl146 2.08, Si23 2.34, Si27 2.34, Si12 2.41", "Si12": "H145 1.49, Si28 2.35, Si24 2.36, Si11 2.41", "H145": "Si12 1.49", "Cl146": "Si11 2.08"}, "loewdin_charges_e": {"Si11": 0.38, "Si12": 0.16, "H145": -0.03, "Cl146": -0.24, "mean of all atoms": 0.04}, "moments_muB": {"cell": 1.0, "Si8": 0.58}, "gap_eV": {"r²SCAN+rVV10": 0.61, "HSE06-D3(BJ)": 0.98}, "band_edges_from_the_vacuum_eV": {"r²SCAN+rVV10": {"highest_filled": -5.3, "lowest_empty": -4.69}, "HSE06-D3(BJ)": {"highest_filled": -5.46, "lowest_empty": -4.48}}, "dipole_e_Å": -0.29}, {"state": "the path's start", "is": "a minimum", "energy_eV": 0.0, "lengths_Å": {"Cl146–H145": 3.69, "Si12–H145": 1.49, "Si11–H145": 3.25, "Si11–Cl146": 2.08}}, {"state": "the path's end", "is": "no minimum, but the point to which the atoms were dragged", "energy_eV": 2.79, "lengths_Å": {"Cl146–H145": 1.28, "Si12–H145": 3.37, "Si11–H145": 3.85, "Si11–Cl146": 4.25}}, {"state": "the surface after the step", "is": "a minimum", "bonded_neighbours_Å": {"Si11": "Si23 2.31, Si27 2.31, Si12 2.33", "Si12": "Si11 2.33, Si28 2.38, Si24 2.39"}, "loewdin_charges_e": {"Si11": 0.24, "Si12": -0.13, "mean of all atoms": 0.04}, "moments_muB": {"cell": 1.0, "Si8": 0.57}, "gap_eV": {"r²SCAN+rVV10": 0.56, "HSE06-D3(BJ)": 0.92}, "band_edges_from_the_vacuum_eV": {"r²SCAN+rVV10": {"highest_filled": -5.21, "lowest_empty": -4.65}, "HSE06-D3(BJ)": {"highest_filled": -5.36, "lowest_empty": -4.44}}, "dipole_e_Å": -0.23}, {"state": "the leaving gas", "is": "a molecule of HCl", "lengths_Å": {"Cl146–H145": 1.28}, "stiff_vibrations_per_cm": [2973], "bonded_neighbours_Å": {"H145": "Cl146 1.28", "Cl146": "H145 1.28"}, "loewdin_charges_e": {"H145": 0.28, "Cl146": -0.19, "mean of all atoms": 0.05}, "homo_lumo_gap_eV": {"r²SCAN+rVV10": 7.77, "HSE06-D3(BJ)": 8.29}}]}, "structures": {"about": "Positions in Å of the reacting groups and the atoms that hold them, with the vacuum along +z. The slab is periodic in its plane, so two bonded atoms may be printed a cell apart. The minima and saddles are r²SCAN+rVV10's.", "the path's start": "Si11 8.40 7.74 14.96; Si12 10.81 7.69 14.99; Si23 7.74 5.83 13.78; Si24 11.46 5.77 13.78; Si27 7.81 9.68 13.80; Si28 11.43 9.58 13.75; H145 11.32 7.73 16.39; Cl146 7.66 7.71 16.91", "the surface after the step": "Si11 8.74 7.76 14.51; Si12 10.95 7.69 15.23; Si23 7.73 5.82 13.79; Si24 11.47 5.83 13.81; Si27 7.79 9.75 13.82; Si28 11.44 9.52 13.80"}, "notes_on_the_results": {"doubts": ["Another proposed path, which might be lower, came to nothing in DFT. The path has a hump, at which no saddle was found."]}, "run_times": ["relaxations with the learned potential PET-MAD and D3(BJ) (146 atoms): 91 s on 8 vCPUs (AMD EPYC).", "r²SCAN+rVV10 relaxation in our DFT code, with the learned potential PET-MAD choosing the steps, 7 runs (144 to 146 atoms): 279 to 2,857 s each on 16 vCPUs (AMD EPYC, Intel Xeon, Intel Xeon Platinum 8259CL).", "r²SCAN+rVV10 single point in our DFT code, with a search for lower electronic states, 9 runs (144 to 146 atoms): 161 to 784 s each on 16 vCPUs (AMD EPYC, AMD EPYC 9755, Intel Xeon, Intel Xeon 6975P-C).", "search for the step's paths with the learned potential PET-MAD and D3(BJ) (146 atoms): 5,121 s on 16 vCPUs (AMD EPYC).", "r²SCAN+rVV10 search for saddles and their ends in our DFT code, with the learned potential PET-MAD choosing the steps (146 atoms): 11,079 s on 16 vCPUs (AMD EPYC).", "r²SCAN+rVV10 relaxation of a molecule in our DFT code, with the learned potential PET-MAD choosing the steps (2 atoms): 30 s on 8 vCPUs (Intel Xeon).", "r²SCAN+rVV10 single point of a molecule in our DFT code, with a search for lower electronic states (2 atoms): 27 s on 8 vCPUs (Intel Xeon).", "rev-vdW-DF2 single point of a molecule in our DFT code, with a search for lower electronic states (2 atoms): 29 s on 8 vCPUs (Intel Xeon).", "RPBE single point of a molecule in our DFT code, with a search for lower electronic states (2 atoms): 16 s on 8 vCPUs (Intel Xeon).", "HSE06-D3(BJ) single point of a molecule in our DFT code, with a search for lower electronic states (2 atoms): 26 s on 8 vCPUs (Intel Xeon).", "rev-vdW-DF2 single point in our DFT code, with a search for lower electronic states, 2 runs (144 to 146 atoms): 202 to 216 s each on 16 vCPUs (AMD EPYC 9755, Intel Xeon).", "RPBE single point in our DFT code, with a search for lower electronic states, 2 runs (144 to 146 atoms): 282 to 333 s each on 16 vCPUs (Intel Xeon).", "HSE06-D3(BJ) single point in our DFT code, with a search for lower electronic states, 2 runs (144 to 146 atoms): 854 to 1,241 s each on 16 vCPUs (Intel Xeon, Intel Xeon 6975P-C).", "r²SCAN+rVV10 force constants by finite differences in our DFT code, 2 runs (144 to 146 atoms): 1,321 to 3,642 s each on 16 vCPUs (Intel Xeon, Intel Xeon 6975P-C).", "r²SCAN+rVV10 force constants by finite differences in our DFT code (2 atoms): 53 s on 8 vCPUs (Intel Xeon)."]}